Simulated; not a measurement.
{"conductor": "W (bcc)", "grain_boundary": "asymmetric 52.2° boundary (3 -4 0)/(2 -11 10) (Σ75)", "guest": "C", "series": ["One C atom in each repeat of the asymmetric 52.2° boundary (3 -4 0)/(2 -11 10) (Σ75) of W (bcc)"], "method_of_the_energies": "Plane-wave PAW DFT in our DFT code, at 0 K, without vibrations or spin–orbit coupling. The periodic cell has 294 atoms, and two boundaries about 16 Å apart, which an inversion makes alike. r²SCAN relaxed its atoms (to 0.015 eV/Å, on a coarser mesh, and without the program's test for saddles) and its third vector. The energies are single points on a mesh of 14 k-points in the whole zone, in a single layer along the normal, with a Gaussian smearing of 0.15 eV extrapolated to none, and with the search for lower electronic states on. Those in PBEsol and RPBE are on r²SCAN's structures, scaled evenly to each method's own bulk volume. The plane waves fade out smoothly around 540 eV in r²SCAN, 510 eV in PBEsol and 510 eV in RPBE. The segregation energy is the cost of moving the guest to the boundary from the perfect crystal, so a negative one favours the boundary. In the perfect crystal the guest has the lowest of 2 forms that r²SCAN relaxed, in holes that a learned potential proposed or in an atom's place. That cell is fixed, and has 144 sites and 64 k-points. Any of the host's atoms that are gained or lost count at the bulk's energy. The clean boundary has the same cutoffs and k-points.", "method_of_the_resistance": "Landauer transmission at zero bias between two semi-infinite perfect crystals, from plane-wave PAW DFT in our DFT code, in r²SCAN, PBEsol and LAK (the meta-GGA of Lebeda, Aschebrock and Kümmel), all on one structure. The junction's potential comes from a slab of 430 atoms, with about 15 Å or more of each crystal, k-points that span 38 Å or more, a Gaussian smearing of 0.1 eV and no search for lower electronic states. Each crystal's potential comes from a bulk run of its own. The plane waves fade out smoothly around 540 eV in r²SCAN, 510 eV in PBEsol and 570 eV in LAK. The conductance per area, G, is averaged over the electrons' energies at 300 K, with the atoms at rest, and is summed over 32 inequivalent k-points in r²SCAN, on a fixed mesh of 10×6. With G₁ and G₂ the perfect crystals' ballistic conductances, the specific resistance is 1/G − (1/G₁ + 1/G₂)/2, a formula that takes the arriving electrons' directions to be randomised. 1 fΩ m² is 10⁻¹⁵ Ω m². The junction is one boundary of the periodic cell, cut midway to the next on each side, and not relaxed again. The program's second, refined self-consistent run was left out.", "structure_found_by": "The clean boundary is the lowest that r²SCAN relaxed after a search on learned potentials. The learned potential PET-MAD relaxed one C atom in each of 248 of the boundary's holes, which gave 135 unlike sites that lie within 4 Å of its plane and beside a disturbed atom. This series takes that potential's three lowest, and others spread evenly over its ranks. This one was number 122 from the lowest, and r²SCAN relaxed it, with no annealing. The guests repeat with the cell.", "tests": "For three lone O and C atoms at such boundaries in Ru and Cu, finer meshes at the boundary changed the segregation energy by at most 0.025 eV (2.5%). A finer sum over k-points, with 15 Å of each crystal in place of 11, changed the added resistance by at most 3% of itself. Thicker grains weren't tested with a guest. Without one, grains about 1.7 times as thick changed the resistance by 7% in MoSi2, by 4% in Cu and by under 2% in seven other conductors. On 15 ordered grain boundaries in 11 conductors, 25 Å of each crystal in the slab changed the resistance by at most 0.5%. As a second code, SIESTA with TBtrans repeated 21 of our smaller general boundaries and faults in PBEsol, on the same structures and by the same formula. Of those, 9 had guests, and all were drawn at random. Our DFT code's whole resistance differed from SIESTA's by a median 0.9%, and by at most 19%.", "lab_check": "We found no usable measurement of what a known amount of an impurity adds to a boundary's resistance. On elemental metals' clean boundaries this method missed its lab check, as in earlier studies, since real polycrystals resisted up to several times as much. These energies haven't been compared with measurements.", "geometry": {"chosen": "At random, from the boundaries with unlike planes on the two sides that fit a small periodic cell, are turned by over 15° and lie over 10° from a symmetric one, leaving out those near Σ3 to Σ11. It stands for a general boundary, but isn't a draw from a real film's.", "lower grain": {"plane": "(3 -4 0)", "along_x": "[0 0 -1]"}, "upper grain": {"plane": "(2 -11 10)", "along_x": "[-1 -2 -2]"}, "disorientation_deg": 52.2, "that_smallest_equivalent_rotation's_axis_from_the_boundary's_normal_deg": 90, "sigma": 75, "largest_strain_of_either_grain_in_the_plane_percent": 0.0, "r²SCAN_lattice_constants_A": [3.169, 3.169, 3.169]}, "guests_per_nm2": 0.66, "segregation_energy_eV": {"r²SCAN": -0.36, "PBEsol": -0.3, "RPBE": -0.32}, "resistance": {"r²SCAN": {"specific_resistance_fOhm_m2": 1.64, "conductance_per_fOhm_m2": 0.3486, "perfect_crystal's_ballistic_conductance_per_fOhm_m2": {"lower grain": 0.812, "upper grain": 0.82}, "percent_of_channels_reflected": {"lower grain": 57.1, "upper grain": 57.5}, "percent_that_must_reflect_for_want_of_a_channel_at_the_same_wavevector_of_this_cell": {"lower grain": 9.0, "upper grain": 9.0}, "change_in_the_resistance_on_every_other_k_point_percent": 0.3}, "PBEsol": {"specific_resistance_fOhm_m2": 1.5, "conductance_per_fOhm_m2": 0.3823, "perfect_crystal's_ballistic_conductance_per_fOhm_m2": {"lower grain": 0.887, "upper grain": 0.899}, "percent_of_channels_reflected": {"lower grain": 56.9, "upper grain": 57.5}, "percent_that_must_reflect_for_want_of_a_channel_at_the_same_wavevector_of_this_cell": {"lower grain": 8.0, "upper grain": 9.0}, "change_in_the_resistance_on_every_other_k_point_percent": 1.5}, "LAK": {"specific_resistance_fOhm_m2": 2.01, "conductance_per_fOhm_m2": 0.2919, "perfect_crystal's_ballistic_conductance_per_fOhm_m2": {"lower grain": 0.711, "upper grain": 0.707}, "percent_of_channels_reflected": {"lower grain": 58.9, "upper grain": 58.7}, "percent_that_must_reflect_for_want_of_a_channel_at_the_same_wavevector_of_this_cell": {"lower grain": 9.0, "upper grain": 9.0}, "change_in_the_resistance_on_every_other_k_point_percent": -2.2}, "PBEsol+SOC": {"no_result": "It ran out of memory."}}, "its_range_across_methods_as_percent_of_their_mean": 30.2, "resistivity_that_one_such_boundary_across_a_line_every_10_nm_would_add_uOhm_cm": {"r²SCAN": 16.4, "PBEsol": 15.0, "LAK": 20.1}, "the_clean_boundary": {"r²SCAN_energy_J_m2": 2.64, "specific_resistance_fOhm_m2": {"r²SCAN": 1.63, "PBEsol": 1.48, "LAK": 2.01}}, "added_resistance": {"fOhm_m2": {"r²SCAN": 0.02, "PBEsol": 0.02, "LAK": 0.01}, "as_percent_of_the_clean": {"r²SCAN": 1.0, "PBEsol": 1.3, "LAK": 0.4}, "agreement": "It's within our margin of 1.5% in every method.", "fOhm_m2_on_every_other_k_point": {"r²SCAN": 0.04, "PBEsol": 0.03, "LAK": 0.06}}, "the_boundary": {"about": "In r²SCAN, against the perfect crystal with as many atoms. An atom is disturbed if its dozen or so nearest neighbours lie, as a root mean square, over 0.27 Å from their places on either side. Those counts, the distances and the holes are of the host's atoms alone. A guest's neighbours reach to 1.25 times its shortest bond to another element, allowing for the atoms' sizes.", "guests": [{"height_over_the_boundary's_plane_A": 3.2, "neighbours_A": [["W", 1.95], ["W", 1.98], ["W", 2.15], ["W", 2.17], ["W", 2.19], ["W", 2.21]], "Voronoi_volume_A3": 9.3, "Bader_charge_e": -1.73}], "the_guest_in_the_bulk": {"sort": "an added atom", "neighbours_A": [["W", 1.93], ["W", 1.93], ["W", 2.2], ["W", 2.2], ["W", 2.2], ["W", 2.2]], "Voronoi_volume_A3": 9.3, "Bader_charge_e": -1.73}, "farthest_that_a_host_atom_moved_A": 0.53, "with_the_guests": {"repeat's_area_A2": 150.6, "excess_volume_A3_per_A2": 0.31, "disturbed_atoms_per_nm2": 31.9, "thickness_of_their_layer_A": 7.2, "change_in_pairs_within_3.83_A_per_nm2": {"W–W": -8.0}, "shortest_distances_A": {"W–W": {"here": 2.4, "in_the_bulk": 2.74}}, "roomiest_hole's_distance_to_its_atoms_A": {"here": 2.28, "in_the_bulk": 1.77}}, "clean": {"repeat's_area_A2": 150.6, "excess_volume_A3_per_A2": 0.27, "disturbed_atoms_per_nm2": 31.2, "thickness_of_their_layer_A": 5.3, "change_in_pairs_within_3.83_A_per_nm2": {"W–W": -8.0}, "shortest_distances_A": {"W–W": {"here": 2.43, "in_the_bulk": 2.74}}, "roomiest_hole's_distance_to_its_atoms_A": {"here": 2.26, "in_the_bulk": 1.77}}}, "structure": {"repeat_in_the_plane_A": [[9.507, 0.0, 0.0], [-3.169, 15.8449, 0.0]], "lower_crystal": {"fills_the_heights_below_A": 0.0, "vectors_A": [[-3.169, 0.0, 0.0], [0.0, -15.8449, 0.0], [1.5845, -2.2183, 0.3169]], "atoms_A": [["W", 2.377, 9.032, -0.158]]}, "atoms_between_A": [["W", 3.972, 6.816, 0.153], ["W", 0.808, 6.816, 0.159], ["W", 7.143, 6.816, 0.159], ["W", 2.403, 4.593, 0.458], ["W", 5.574, 4.593, 0.461], ["W", -0.763, 4.591, 0.467], ["W", 3.986, 2.363, 0.76], ["W", 0.812, 2.361, 0.763], ["W", 7.15, 2.364, 0.766], ["W", 2.376, 0.16, 1.113], ["W", 8.706, 0.158, 1.119], ["W", 5.541, 0.156, 1.127], ["W", 0.758, 13.806, 1.444], ["W", -2.412, 13.804, 1.445], ["W", 3.925, 13.798, 1.456], ["W", -0.838, 11.577, 1.744], ["W", 5.502, 11.581, 1.753], ["W", 2.338, 11.575, 1.757], ["W", 7.101, 9.338, 2.043], ["W", 0.787, 9.335, 2.049], ["W", 3.953, 9.336, 2.062], ["W", -0.763, 7.121, 2.394], ["W", 5.575, 7.127, 2.395], ["W", 2.408, 7.117, 2.397], ["W", 4.014, 4.924, 2.659], ["W", 0.841, 4.92, 2.662], ["W", 7.184, 4.924, 2.67], ["W", 2.422, 2.682, 2.942], ["W", 5.59, 2.684, 2.96], ["W", 8.741, 2.677, 2.964], ["W", 0.755, 0.465, 3.358], ["W", 3.938, 0.464, 3.379], ["W", 7.09, 0.463, 3.38], ["W", -0.863, 14.137, 3.679], ["W", 5.471, 14.142, 3.687], ["W", 2.301, 14.146, 3.701], ["W", 0.711, 11.917, 3.92], ["W", 7.046, 11.921, 3.937], ["W", 3.886, 11.892, 3.956], ["W", -0.85, 9.636, 4.178], ["W", 2.406, 9.613, 4.258], ["W", 5.518, 9.645, 4.275], ["W", 4.035, 7.414, 4.653], ["W", 7.204, 7.404, 4.659], ["W", 0.859, 7.393, 4.668], ["W", 5.675, 5.246, 4.891], ["W", 2.503, 5.214, 4.897], ["W", -0.668, 5.226, 4.92], ["W", 0.916, 3.006, 5.04], ["W", 4.085, 3.01, 5.059], ["W", 7.232, 3.003, 5.091], ["W", 2.243, 0.788, 5.615], ["W", 8.54, 0.749, 5.711], ["W", 5.397, 0.761, 5.829], ["W", 3.741, 14.422, 5.995], ["W", -2.552, 14.497, 6.001], ["W", 0.594, 14.461, 6.018], ["W", 2.189, 12.187, 6.082], ["W", 5.375, 12.272, 6.11], ["W", -0.984, 12.251, 6.115], ["W", 0.638, 9.933, 6.159], ["W", 7.077, 9.922, 6.334], ["W", 3.973, 9.92, 6.526], ["W", 2.593, 7.583, 7.029], ["W", 5.772, 7.688, 7.032], ["W", 4.265, 5.412, 7.127], ["W", -0.561, 7.706, 7.134], ["W", -0.461, 3.021, 7.135], ["W", 2.745, 3.023, 7.169], ["W", 1.07, 5.321, 7.181], ["W", 7.443, 5.508, 7.218], ["W", 5.894, 3.28, 7.241], ["W", 1.839, 10.099, 8.232], ["W", -0.853, 10.603, 8.337], ["W", 3.448, 12.24, 8.363], ["W", 6.038, 11.302, 8.386], ["W", 0.708, 12.873, 8.413], ["W", 4.988, 14.404, 8.419], ["W", -1.926, 13.547, 8.437], ["W", 2.254, 15.088, 8.506], ["W", 2.766, 0.026, 8.508], ["W", 0.123, 0.766, 8.683], ["W", 6.951, 1.421, 8.908], ["W", 4.252, 2.129, 9.164], ["W", 1.472, 3.016, 9.353], ["W", 8.35, 3.797, 9.416], ["W", 3.085, 5.18, 9.478], ["W", 5.724, 4.463, 9.523], ["W", 4.873, 7.353, 9.656], ["W", 0.459, 6.007, 9.678], ["W", 7.376, 6.694, 9.686], ["W", 2.508, 8.201, 9.702], ["W", -0.42, 8.828, 10.161], ["W", 6.463, 9.533, 10.191], ["W", 3.879, 10.361, 10.311], ["W", 1.198, 11.159, 10.505], ["W", -1.45, 11.841, 10.585], ["W", 5.417, 12.606, 10.622], ["W", 2.769, 13.367, 10.7], ["W", 0.101, 14.083, 10.758], ["W", -2.536, 14.817, 10.82], ["W", 4.324, 15.552, 10.925], ["C", 1.153, 7.62, 10.979], ["W", 4.816, 0.402, 11.063], ["W", 2.153, 1.149, 11.195], ["W", 9.0, 1.88, 11.313], ["W", 6.344, 2.606, 11.435], ["W", 3.677, 3.372, 11.564], ["W", 1.024, 4.118, 11.703], ["W", 7.865, 4.821, 11.8], ["W", 5.247, 5.596, 11.857], ["W", 2.612, 6.345, 11.948], ["W", 6.844, 7.794, 12.194], ["W", 4.278, 8.549, 12.266], ["W", -0.177, 6.961, 12.285], ["W", 1.64, 9.246, 12.39], ["W", -1.003, 10.023, 12.543], ["W", 5.89, 10.771, 12.624], ["W", 3.269, 11.522, 12.719], ["W", 0.619, 12.269, 12.834], ["W", -2.031, 13.017, 12.918], ["W", 4.836, 13.752, 13.008], ["W", 2.184, 14.484, 13.113], ["W", -0.467, 15.22, 13.207], ["W", 0.051, 0.106, 13.31], ["W", 6.9, 0.831, 13.427], ["W", 4.252, 1.574, 13.542], ["W", 1.598, 2.305, 13.663], ["W", 8.445, 3.031, 13.783], ["W", 5.795, 3.779, 13.887], ["W", 3.165, 4.526, 13.989], ["W", 0.521, 5.233, 14.142], ["W", 7.346, 5.982, 14.243], ["W", 4.74, 6.745, 14.299], ["W", 2.126, 7.479, 14.426], ["W", -0.518, 8.226, 14.554], ["W", 6.353, 8.969, 14.626], ["W", 3.738, 9.713, 14.714], ["W", 1.121, 10.459, 14.822], ["W", -1.525, 11.21, 14.925], ["W", 5.34, 11.947, 15.034], ["W", 2.713, 12.687, 15.133], ["W", 0.067, 13.433, 15.238], ["W", -2.589, 14.173, 15.341], ["W", 4.275, 14.899, 15.455], ["W", 1.628, 15.635, 15.562], ["W", 2.148, 0.525, 15.671]], "upper_crystal": {"fills_the_heights_above_A": 15.729, "vectors_A": [[-9.507, 0.0, 0.0], [3.169, -15.8449, 0.0], [-2.6408, 0.7394, 0.1056]], "atoms_A": [["W", 9.006, 1.26, 15.782]]}}, "run_times": ["relaxations of the guest in the boundary's holes, on the learned potential PET-MAD (294 atoms): 970 s on 32 vCPUs (AMD EPYC).", "r²SCAN relaxation of the boundary with its guest, in our DFT code (294 atoms): 926 s on 32 vCPUs (AMD EPYC 9755).", "r²SCAN single points of the grains' perfect crystals, in our DFT code (1 atoms): 8 s on 16 vCPUs (AMD EPYC).", "r²SCAN relaxation of the clean boundary, in our DFT code (292 atoms): 333 s on 32 vCPUs (Intel Xeon).", "relaxations of the guest in the perfect crystal's holes, on the learned potential PET-MAD (145 atoms): 57 s on 32 vCPUs (AMD EPYC).", "r²SCAN relaxation of the guest in the perfect crystal, in our DFT code, 2 runs (144 to 145 atoms): 381 to 758 s each on 16 vCPUs (AMD EPYC, Intel Xeon).", "r²SCAN single point of the perfect supercell, in our DFT code (144 atoms): 247 s on 16 vCPUs (Intel Xeon).", "r²SCAN single point of the guest in the perfect crystal, in our DFT code (145 atoms): 94 s on one H100.", "r²SCAN single point of the perfect supercell, in our DFT code (144 atoms): 69 s on one H100.", "PBEsol relaxation of the bulk, in our DFT code (1 atoms): 9 s on one H200.", "PBEsol single point of the guest in the perfect crystal, in our DFT code (145 atoms): 56 s on one H100.", "PBEsol single point of the perfect supercell, in our DFT code (144 atoms): 40 s on one H100.", "RPBE relaxation of the bulk, in our DFT code (1 atoms): 7 s on one H200.", "RPBE single point of the guest in the perfect crystal, in our DFT code (145 atoms): 57 s on one H100.", "RPBE single point of the perfect supercell, in our DFT code (144 atoms): 38 s on one H100.", "r²SCAN single point of the bicrystal with its guests, in our DFT code (294 atoms): 162 s on one H100.", "r²SCAN single points of the grains' perfect crystals, in our DFT code (1 atoms): 14 s on one H100.", "PBEsol single point of the bicrystal with its guests, in our DFT code (294 atoms): 94 s on one H100.", "PBEsol single points of the grains' perfect crystals, in our DFT code (1 atoms): 24 s on one H100.", "RPBE single point of the bicrystal with its guests, in our DFT code (294 atoms): 96 s on one H100.", "RPBE single points of the grains' perfect crystals, in our DFT code (1 atoms): 13 s on one H100.", "r²SCAN single point of the bicrystal, in our DFT code (292 atoms): 171 s on one H100.", "PBEsol single point of the bicrystal, in our DFT code (292 atoms): 103 s on one H100.", "RPBE single point of the bicrystal, in our DFT code (292 atoms): 94 s on one H100.", "r²SCAN transmission in our DFT code, 2 runs (429 to 430 atoms): 804 to 838 s each on one H100.", "PBEsol transmission in our DFT code, 2 runs (429 to 430 atoms): 744 to 771 s each on one H100.", "LAK transmission in our DFT code, 2 runs (429 to 430 atoms): 926 to 977 s each on one H100.", "transmission in our DFT code, with no result as it ran out of memory, 4 runs: 33 to 49 s each on one H100.", "PBEsol+SOC transmission in our DFT code, in which at least one calculation stopped for want of memory, 4 runs: 692 to 2,347 s each on 32 vCPUs (AMD EPYC, Intel Xeon).", "r²SCAN relaxation of the boundary with its guests taken out again, in our DFT code (292 atoms): 840 s on 32 vCPUs (AMD EPYC 9755)."]}